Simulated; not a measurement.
{"formula": "Ti3O5(OH)2", "space_group": "C2/m", "property": "band gap under pressure", "method": {"name": "r²SCAN+rVV10, from cells of slightly less and more volume with the shape and atoms relaxed, at 0 K", "program": "dft", "known_error": "In our tests of r²SCAN on nine mostly stiff crystals without moments, the gap's dE/d ln V was on average 1.0 eV from the measured one and its dE/dP 7 meV per GPa, though a soft crystal's error per GPa can be many times that."}, "notes": ["Its molecules, chains or layers are only weakly bound to one another, so the modulus, and any slope per GPa, is rough.", "The remaining notes are on the crystal's structure and ground state.", "In a wide-gap oxide of Ti, V, Nb, Ta, Mo or W, the gap in r²SCAN+rVV10 is typically 0 to 15% below the measured edge of absorption, by our tests."], "caution": "Some of these results are doubtful; see the notes after them.", "values": {"gap_slope_with_pressure_meV_per_GPa": -13.4, "gap_slope_with_log_volume_eV": 0.77, "least_direct_gap_slope_with_log_volume_eV": 1.0, "hydrostatic_bulk_modulus_GPa": 57.2}, "structure": {"cell": {"a": 15.793, "b": 3.724, "c": 9.412, "beta": 98.29}, "sites": [["Ti", "4i", 0.1229, 0, 0.349], ["Ti", "4i", 0.1736, 0, 0.0172], ["Ti", "4i", 0.2286, 0, 0.7162], ["O", "4i", 0.0131, 0, 0.3581], ["O", "4i", 0.0779, 0, 0.1165], ["O", "4i", 0.133, 0, 0.8322], ["O", "4i", 0.1695, 0, 0.545], ["O", "4i", 0.2393, 0, 0.244], ["O", "4i", 0.2936, 0, 0.9545], ["O", "4i", 0.3467, 0, 0.6699], ["H", "4i", 0.0163, 0, 0.104], ["H", "4i", 0.044, 0, 0.6983]], "relaxed_in": "r²SCAN+rVV10", "starting_structure": "a calculated one from the Materials Project"}, "ground_state": {"method": "r²SCAN+rVV10", "program": "dft", "energy_above_hull_meV_per_atom": 89, "band_gap_eV": 3.54, "magnetic_order": "none"}, "notes_on_the_results": {"notes": ["With 2% less and more volume (steps of 0.02 in ln V), and the shape and atoms relaxed, the pressure changes by +1.28 and −1.01 GPa, which is a bulk modulus of 57.2 GPa. Each 1% of volume changes a by 0.81%, b by 0.15% and c by 0.11%, and the angles too.", "The r²SCAN+rVV10 gap changes by −16 meV when squeezed and by +14 meV when stretched, so dE/d ln V is 0.77 eV and dE/dP is −13.4 meV per GPa.", "The least direct gap changes by −22 meV when squeezed and by +18 meV when stretched, so its dE/d ln V is 1.00 eV and its dE/dP is −17.5 meV per GPa.", "A small strain leads to a lower energy, so the structure may be unstable, and these results are for it with its symmetry kept.", "A slope of under 1 eV in the volume is within the method's error, so even its sign is unsure.", "The remaining notes are on the crystal's structure and ground state.", "Another structure of this formula, one from the Materials Project in space group Cm, lies 38 meV per atom below the crystal."]}, "run_times": {"this_property": ["r²SCAN+rVV10 relaxation in a fixed cell, 9 runs (24 atoms, 144 k-points): from 9 s (1 step) to 29 s (7 steps) on 16 vCPUs (AMD EPYC), summing to 3.4 min.", "r²SCAN+rVV10 single point with band energies, 3 runs (24 atoms, 36 k-points, bands at 62 k-points): 8 to 10 s each on 16 vCPUs (AMD EPYC), summing to 27 s.", "Together these used 61 vCPU-minutes."]}}